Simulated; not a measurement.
{"property": "formation energy and charge levels of a defect in a 2D semiconductor or insulator", "host": "monolayer MoTe₂ (2H)", "formula": "MoTe2", "defect": "Bi on a site of Te", "symbol": "Bi_Te", "series": ["Atoms on a site of Te, in monolayer MoTe₂, with what is put in changing", "Monolayers with Bi on the site of an anion, with the host changing"], "method": "Plane-wave PAW DFT in our DFT code, on a free-standing monolayer that repeats only in its plane, with no symmetry and no vibrations. r²SCAN+rVV10 made 62 rough relaxations in a cell of 36 sites at one k-point, from different sites, remade bonds, random moves and net spins, and from the lowest neutral shapes among 120 relaxations in the learned potential PET-MAD and in another. r²SCAN+rVV10 relaxed the lowest few at each charge in the main cell of 108 sites at Γ, and HSE06, which has no dispersion here, relaxed the lowest few of those, and each charge's shape at the next. r²SCAN+rVV10 also tried HSE06's lowest. rev-vdW-DF2 relaxed only r²SCAN+rVV10's lowest, or failing that HSE06's. Each of these three functionals has its own lattice, which is held. Forces were brought under 0.025 eV/Å. The charges from −2 to +2 were tried. The screened hybrid is a single point on HSE06's structure. It is r²SCAN with a share of exact exchange that follows the sheet's calculated screening, from 5% at short range to 100% at long range. Spin–orbit coupling is only in the values that name it, which are single points with any moment along the normal. Each listed charge's lowest state in the main cell was tested by our DFT code's search for lower electronic states. A charged cell is corrected to a lone defect by our own form of the dielectric-slab correction (after Komsa and others, Phys. Rev. X 4, 031044), with r²SCAN+rVV10's static polarisabilities and the far atoms' potentials.", "lab_check_and_known_error": "This kind missed its lab check for levels, sites and ionisation energies, and passed it for the type of doping. The levels were measured by tunnelling in Mo and W dichalcogenides on substrates, while these sheets are free, and are themselves uncertain by 0.1 to 0.35 eV. With spin–orbit shifts added, HSE06's one-electron levels missed 21 measured depths by 0.30 eV on average (14% of the gap, against a mark of 10%), mostly by being shallower, and ordered 87% of clearly different pairs rightly. Its charge transition levels missed 12 by 0.29 eV (15%), the screened hybrid's by 0.27 (14%), and both ordered only 55% rightly. HSE06 had the measured type of doping in 24 of 26 cases, and the site, shape or spin in 10 of 14, some of them measured on thicker crystals, and two hosts' ionisation energies missed by 3% on average. Before doubtful measurements were set aside those were 25 of 29, 10 of 15 and, for three hosts, 6%. No formation energy was checked against a measurement. In r²SCAN+rVV10, and mostly in Mo and W dichalcogenides, a cell about twice as large moved formation energies and levels by 0.02 eV on average (under 1% of the mean energy or gap), though a shallow carrier's can move by 0.2. In that functional VASP repeated 49 formation energies to 0.02 eV on average (0.7% of their mean size), and 99 levels to under 0.01 eV (0.3% of the gap). In 59 cases from across this kind, a search with three times the starts found an HSE06 state that was over 0.1 eV lower (4% of a typical gap) at 10 of 195 charges, by up to 0.85 eV, though at none in a Mo or W dichalcogenide.", "definitions": "A defect counts as named while its guests stay near their sites and no other atom leaves its own by most of a bond. Other defects of the same atoms, such as swaps, weren't searched in full. Charge transition levels are thermodynamic, between the lowest shapes and spins found at each charge, and include the weakly screened energy of charging a sheet in vacuum. Of the band gaps, only the screened hybrid's and G₀W₀'s have that energy too, so a level just beyond another method's edge (a negative depth) can be inside a free sheet's gap. The screened hybrid's depths can be a few tenths of an eV too large, as its gap is mostly wider than G₀W₀'s and lacks spin–orbit coupling. A substrate or a dielectric would narrow the gap, and make donors and acceptors shallower. A carrier spreads over the cell if its mean weight on the outer half of the atoms is over 60% of that on all. A charge that is only such a carrier isn't counted, and a method that doesn't hold a charge has no value for its levels. A defect that is positive at mid-gap acts as a donor, and one that is negative as an acceptor, while a neutral one may still be a deep trap. There two charges are given where a level lies within 0.1 eV, and a neutral defect's spread carrier counts as given up. The screening length is 2π times the in-plane polarisability. One-electron levels are Kohn–Sham eigenvalues above that method's valence band, aligned by the far atoms with no charge correction. They're among the ten bands on either side of the last filled one, less those that spread over the cell. Without spin or spin–orbit coupling each holds two electrons. HSE06's solid reservoirs have r²SCAN+rVV10's cells, which are scaled to its own minimum unless they hold layers, chains or molecules. In a limit that is rich in one of the host's elements, the monolayer sets the other's, and no further compound is considered. A method in which the monolayer is unstable against its elements has no such limits. Heights count from the bent sheet, and nearest atoms are in Å from the defect's middle, with z along the normal. Moments are Hirshfeld's. A small v is a vacancy.", "notes": ["Bi_Te(+1) has another spin within 0.05 eV in HSE06, so its spin is undecided.", "Bi_Te(+1) ended with other moments in r²SCAN+rVV10 with spin–orbit coupling than it started with.", "At the charge +2, HSE06 didn't hold a further hole at the defect.", "At the charge -2, r²SCAN+rVV10 didn't hold a further electron at the defect."], "host_values": {"lattice_constants_Å": {"HSE06": [3.512], "r²SCAN+rVV10": [3.54], "rev-vdW-DF2": [3.538]}, "bonds_in_HSE06_Å": {"Mo–Te": [2.7]}, "band_gap_eV": {"HSE06": 1.57, "screened hybrid": 1.9, "r²SCAN+rVV10": 1.17, "rev-vdW-DF2": 1.11, "r²SCAN+rVV10 with spin–orbit coupling": 1.04, "G₀W₀ from r²SCAN, on HSE06's structure": 1.67}, "valence_band_from_the_vacuum_eV": {"HSE06": -5.22, "screened hybrid": -5.4, "r²SCAN+rVV10": -5.08, "rev-vdW-DF2": -5.08, "r²SCAN+rVV10 with spin–orbit coupling": -4.95}, "static_screening_length_in_r²SCAN+rVV10_Å": 67.6, "carriers_trapped_by_the_perfect_sheet": {"about": "In the same cells and methods, the sheet with no defect was searched for a pair of holes or of electrons that traps itself, from joined atoms and broken bonds, and in HSE06 for a single carrier, from a few distortions. A positive depth means that they are lower trapped than in the band, and a negative one that the state is metastable. No barrier to trapping was calculated, and none of this was checked against a measurement.", "states": [{"carriers": "an electron", "structure_in_HSE06": "No bond is made or broken. The largest moment is 0.78 μB, on Mo.", "transition": "(0/-1)", "below_the_conduction_band_eV": {"HSE06": -0.06, "screened hybrid": 0.02}}, {"carriers": "two electrons", "structure_in_HSE06": "No bond is made or broken. The largest moment is 0.80 μB, on Mo.", "transition": "(0/-2)", "below_the_conduction_band_eV": {"HSE06": -0.33, "screened hybrid": -0.24}}]}, "formation_energy_eV_per_formula_unit": {"HSE06": -1.0, "r²SCAN+rVV10": -0.66, "rev-vdW-DF2": -0.53}}, "formation_energy_when_neutral_eV": {"from solid Bi (R-3m) and solid Te (P3_121)": {"HSE06": 1.59, "r²SCAN+rVV10": 1.54, "rev-vdW-DF2": 1.45}, "on the two limits": "They are lower bounds, since a guest's own compounds with the host's elements may form first, which can raise them by several eV.", "Mo-rich, with Bi from solid Bi (R-3m)": {"HSE06": 1.09, "r²SCAN+rVV10": 1.21, "rev-vdW-DF2": 1.19}, "Te-rich, with Bi from solid Bi (R-3m)": {"HSE06": 1.59, "r²SCAN+rVV10": 1.54, "rev-vdW-DF2": 1.45}}, "charge_with_the_Fermi_level_at_mid_gap": {"HSE06": "-1", "screened hybrid": "-1", "r²SCAN+rVV10": "-1", "rev-vdW-DF2": "-1"}, "charges_stable_within_the_gap": {"HSE06": [0, -1], "screened hybrid": [1, 0, -1]}, "charge_transition_levels": [{"transition": "(+1/0)", "from_the_vacuum_eV": {"HSE06": -5.23, "screened hybrid": -5.19, "r²SCAN+rVV10": -5.23, "rev-vdW-DF2": -5.26, "r²SCAN+rVV10 with spin–orbit coupling": -5.19}, "above_the_valence_band_eV": {"HSE06": -0.01, "screened hybrid": 0.21, "r²SCAN+rVV10": -0.16, "rev-vdW-DF2": -0.18, "r²SCAN+rVV10 with spin–orbit coupling": -0.24}, "below_the_conduction_band_eV": {"HSE06": 1.58, "screened hybrid": 1.69, "r²SCAN+rVV10": 1.33, "rev-vdW-DF2": 1.29, "r²SCAN+rVV10 with spin–orbit coupling": 1.28}}, {"transition": "(0/-1)", "from_the_vacuum_eV": {"HSE06": -4.61, "screened hybrid": -4.58, "r²SCAN+rVV10": -4.63, "rev-vdW-DF2": -4.66, "r²SCAN+rVV10 with spin–orbit coupling": -4.56}, "above_the_valence_band_eV": {"HSE06": 0.6, "screened hybrid": 0.82, "r²SCAN+rVV10": 0.44, "rev-vdW-DF2": 0.42, "r²SCAN+rVV10 with spin–orbit coupling": 0.39}, "below_the_conduction_band_eV": {"HSE06": 0.97, "screened hybrid": 1.08, "r²SCAN+rVV10": 0.73, "rev-vdW-DF2": 0.69, "r²SCAN+rVV10 with spin–orbit coupling": 0.65}}], "agreement_of_the_methods": "HSE06, r²SCAN+rVV10 and rev-vdW-DF2 agree on the sign of the formation energy from the elements, and span 0.14 eV, or 9% of the largest. HSE06, screened hybrid, r²SCAN+rVV10 and rev-vdW-DF2 agree on its charge at mid-gap. From the vacuum, the 4 functionals' (+1/0) levels span 0.07 eV, or 4% of HSE06's gap. From the vacuum, the 4 functionals' (0/-1) levels span 0.08 eV, or 5% of HSE06's gap.", "states": [{"charge": 1, "method": "HSE06", "net_spin_μB": 2, "structure": "One Bi lies 0.31 Å outwards from a site of Te, with 3 Mo at 2.88 Å.", "largest_moments_μB": ["Mo 0.38", "Mo 0.38", "Mo 0.38", "Bi 0.21", "Mo 0.07", "Mo 0.07", "Mo 0.07"], "Bader_charges_e": ["Bi +0.18"], "one_electron_levels_in_the_gap_eV": {"HSE06": ["0.48 (×2): down, empty, 55% on Mo, 32% on Te, 13% on Bi"], "r²SCAN+rVV10 with spin–orbit coupling": ["0.09 (×2): empty"]}, "charge_correction_eV": 0.64, "nearest_atoms": ["Bi 0.00 0.00 2.07", "Mo 0.00 -1.94 -0.05", "Mo 1.68 0.97 -0.05", "Mo -1.68 0.97 -0.05", "Te -1.74 3.01 1.77", "Te 1.74 -3.01 1.77", "Te 3.48 0.00 1.77", "Te 1.74 3.01 1.77", "Te -1.74 -3.01 1.77", "Te -3.48 0.00 1.77", "Te 0.00 0.00 -1.90"], "next_states_found": [{"higher_by_eV": {"HSE06": 0.04}, "net_spin_μB": 0, "structure": "One Bi lies 0.30 Å outwards from a site of Te, with 3 Mo at 2.87 Å."}]}, {"charge": 0, "method": "HSE06", "net_spin_μB": 1, "structure": "One Bi lies 0.24 Å outwards from a site of Te, with 3 Mo at 2.86 Å.", "largest_moments_μB": ["Mo 0.42", "Mo 0.38", "Mo -0.15", "Bi 0.10", "Mo -0.08", "Mo -0.08", "Mo 0.05"], "Bader_charges_e": ["Bi +0.09"], "one_electron_levels_in_the_gap_eV": {"HSE06": ["0.60: down, empty, 54% on Mo, 31% on Te, 14% on Bi"], "r²SCAN+rVV10 with spin–orbit coupling": ["0.21: empty"]}, "nearest_atoms": ["Bi 0.00 0.00 2.02", "Mo 1.73 1.01 -0.01", "Mo -0.08 -1.99 -0.04", "Mo -1.76 0.93 -0.04", "Te -1.74 2.99 1.76", "Te 1.72 -3.00 1.75", "Te -3.50 -0.03 1.78", "Te 3.50 0.01 1.79", "Te 1.76 3.03 1.79", "Te -1.78 -3.03 1.78", "Te -0.01 0.00 -1.83"]}, {"charge": -1, "method": "HSE06", "net_spin_μB": 0, "structure": "One Bi lies 0.17 Å outwards from a site of Te, with 3 Mo at 2.84 Å.", "Bader_charges_e": ["Bi +0.00"], "one_electron_levels_in_the_gap_eV": {"HSE06": ["0.10 (×2): filled, 70% on Mo, 25% on Te, 6% on Bi"], "r²SCAN+rVV10 with spin–orbit coupling": ["0.12 (×2): filled"]}, "charge_correction_eV": 0.65, "nearest_atoms": ["Bi 0.00 0.00 1.95", "Mo 1.77 1.02 -0.03", "Mo 0.00 -2.04 -0.03", "Mo -1.76 1.02 -0.03", "Te -1.75 3.03 1.77", "Te 3.50 0.00 1.77", "Te 1.75 3.03 1.77", "Te 1.75 -3.03 1.77", "Te -1.75 -3.03 1.77", "Te -3.50 0.00 1.77", "Te 0.00 0.00 -1.79"]}], "lowest_neutral_shapes_of_the_search": [{"method": "r²SCAN+rVV10, roughly, in the small cell", "above_the_lowest_eV": 0.0, "net_spin_μB": 1, "structure": "One Bi lies 0.27 Å outwards from a site of Te, with 3 Mo at 2.87 Å."}, {"method": "r²SCAN+rVV10, roughly, in the small cell", "above_the_lowest_eV": 2.32, "net_spin_μB": 1, "structure": "One Mo lies 0.20 Å along the normal and 1.34 Å sideways from a site of Mo, with 3 Mo at 2.56, 2.86 and 3.42 Å, 6 Te at 2.64, 2.75, 2.80, 3.06, 3.09 and 3.13 Å and 1 Bi at 2.77 Å. From it, that site's other neighbours are 1 Te at 4.31 Å. One Bi lies 0.33 Å outwards and 0.44 Å sideways from a site of Te, with 3 Mo at 2.77, 2.88 and 3.40 Å and 3 Te at 3.29 (×2) and 3.40 Å. Those two sites are 2.71 Å apart."}, {"method": "r²SCAN+rVV10, roughly, in the small cell", "above_the_lowest_eV": 2.33, "net_spin_μB": 1, "structure": "One Mo lies 0.32 Å along the normal and 1.32 Å sideways from a site of Mo, with 3 Mo at 2.57, 2.86 and 3.46 Å, 6 Te at 2.67, 2.76 (×2), 2.96, 3.07 and 3.25 Å and 1 Bi at 2.75 Å. From it, that site's other neighbours are 1 Te at 4.33 Å. One Bi lies 0.58 Å outwards and 0.30 Å sideways from a site of Te, with 3 Mo at 2.75, 2.91 and 3.08 Å and 2 Te at 3.32 and 3.41 Å. Those two sites are 2.71 Å apart."}], "run_times": ["r²SCAN+rVV10 single point in our DFT code (36 atoms): 14 s on 4 vCPUs (AMD EPYC).", "r²SCAN+rVV10 rough relaxations of the search, up to eight in turn, in our DFT code, 17 runs (36 atoms): 38 to 5,729 s each on 4 vCPUs (AMD EPYC, Intel Xeon).", "relaxations with a learned potential, and not DFT (36 atoms): 6 s on one shared H100.", "relaxations with the learned potential PET-MAD, and not DFT (36 atoms): 65 s on 16 vCPUs (AMD EPYC).", "r²SCAN+rVV10 single point in our DFT code, 5 runs (108 atoms): 43 to 224 s each on 16 vCPUs (AMD EPYC).", "r²SCAN+rVV10 relaxation in our DFT code, 6 runs (108 atoms): 87 to 755 s each on 16 vCPUs (AMD EPYC, Intel Xeon).", "HSE06 single point in our DFT code (108 atoms): 14 s on one H100.", "HSE06 relaxation in our DFT code, 5 runs (108 atoms): 17 to 25 s each on one H200.", "HSE06 relaxation in our DFT code (108 atoms): 2,204 s on 16 vCPUs (Intel Xeon).", "HSE06 search for a lower electronic state in our DFT code, 3 runs (108 atoms): 47 to 68 s each on one H200.", "HSE06 search for a lower electronic state in our DFT code (108 atoms): 76 s on one H100.", "r²SCAN+rVV10 search for a lower electronic state in our DFT code, 4 runs (108 atoms): 466 to 760 s each on 16 vCPUs (AMD EPYC, Intel Xeon).", "screened hybrid single point in our DFT code (108 atoms): 31 s on one H200.", "screened hybrid single point with a search for a lower electronic state in our DFT code, 3 runs (108 atoms): 56 to 148 s each on one H200.", "rev-vdW-DF2 single point in our DFT code (108 atoms): 26 s on 16 vCPUs (AMD EPYC).", "rev-vdW-DF2 relaxation with a search for a lower electronic state in our DFT code, 3 runs (108 atoms): 62 to 218 s each on 16 vCPUs (AMD EPYC).", "r²SCAN+rVV10 spin–orbit single point in our DFT code (108 atoms): 15 s on one H200.", "r²SCAN+rVV10 spin–orbit single point with a search for a lower electronic state in our DFT code, 3 runs (108 atoms): 30 to 99 s each on one H200."]}